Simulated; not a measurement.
{"formula": "RaCrF6", "space_group": "C2/m", "property": "refractive index and optical absorption", "method": {"name": "r²SCAN+U by independent particles, moved to HSE06's gap, without excitons, local fields, phonons or spin–orbit coupling", "program": "dft", "known_error": "We have no test on magnets, and in our tests on 54 other crystals with direct gaps over 1.2 eV, it missed the refractive index measured below the gap by 3% on average."}, "notes": ["The onsets share the error of HSE06's gap. In our tests on 44 magnetic insulators of 3d metals, HSE06 missed the measured gap, mostly an edge of absorption, by 0.7 eV on average, and was usually too wide.", "Coordinates of k are in the reciprocal axes of the conventional cell.", "The remaining notes are on the crystal's structure and ground state.", "Nearly all the compounds of Ra from which the hull is built are copies of like elements' compounds, so a missing competing phase is likelier than usual.", "In our tests on five chlorides and bromides, the gap in r²SCAN with a U was up to 1.5 eV too narrow. We have tested no fluoride, whose gap may be several eV too narrow.", "r²SCAN+U can choose the wrong magnetic order, or give one to a crystal that really has none.", "With a U, an order of the d orbitals can distort a crystal far more than it really does."], "caution": "Some of these results are doubtful; see the notes after them.", "structure": {"cell": {"a": 6.558, "b": 7.557, "c": 4.868, "beta": 102.45}, "sites": [["Ra", "2a", 0, 0, 0], ["Cr", "2d", 0, 0.5, 0.5], ["F", "4i", 0.2341, 0, 0.5771], ["F", "8j", 0.0913, 0.3325, 0.7642]], "relaxed_in": "r²SCAN+U (U = 1 eV on Cr)", "starting_structure": "a guess, made by putting other elements into another crystal's structure, with its cell estimated from like compounds, by learned potentials and a fit to DFT's volumes"}, "values": {"refractive_index_at_long_wavelengths": 1.62, "electronic_permittivity": 2.64, "refractive_index_at_589_nm": 1.65, "refractive_index_at_589_nm_by_polarisation": {"at 21° from a": 1.6, "along b": 1.67, "at 33° from c": 1.68}, "birefringence_at_long_wavelengths": 0.07, "birefringence_at_589_nm": 0.079, "abbe_number": 33, "onset_of_direct_absorption_at_1_per_μm_eV": 3.27, "onset_above_band_gap_eV": 0.15, "onset_of_direct_absorption_at_10_per_μm_eV": 5.01, "direct_absorption_at_589_nm_per_μm": 0, "efficiency_of_an_ideal_solar_cell_0.5_μm_thick_by_direct_absorption_percent": 1.4}, "ground_state": {"method": "r²SCAN+U", "program": "dft", "energy_above_hull_meV_per_atom": 0, "magnetic_order": "ferromagnetic", "kind_of_order_is_decided_in_this_method": false}, "notes_on_the_results": {"notes": ["Every transition is moved up by 2.03 eV, which makes the least direct gap 3.12 eV, as in HSE06. That is also its band gap.", "The transition across r²SCAN+U's least direct gap, at the zone-boundary point k = (0, 1, 0), is forbidden or nearly so: its Kane energy 2|p|²/m is under 0.01 eV. No transition at that point up to 3.0 eV higher has a mean Kane energy of 1 eV.", "The polarisations' onsets lie close together: their spread, from where one reaches 1 per μm to where all do, is 0.07 eV.", "Up to 10 eV, the mean ε₂, smoothed by 0.1 eV, has 5 peaks, of which the lowest in energy and the most prominent are 0.32 at 3.4 eV, 1.4 at 5.7 eV, 2.5 at 8.5 eV and 3.0 at 9.5 eV.", "Sunlight (AM1.5G) offers 1.3 mA/cm² above the band gap of 3.12 eV, of which a film 500 nm thick on a mirror, with no reflection at its front, absorbs 0.6. With only the radiative loss of a perfect absorber with that gap, a film's efficiency would be 1.4%. That is as uncertain as the absorption near the edge.", "The shift exceeds the gap that it corrects, so the strength of the absorption near the edge is uncertain. Where that absorption is strong, the index is uncertain too, even at long wavelengths. In a magnet one shift for all transitions is crude, and those within an ion's own shell, which colour many such crystals, are missing.", "The remaining notes are on the crystal's structure and ground state.", "The crystal's relaxation began in space group R-3m with 8 atoms in the primitive cell, and didn't keep that symmetry.", "The magnetic order is undecided, since the lowest states are too close to rank with confidence.", "The gap depends on the order: in r²SCAN+U and on the same k-points, another state, with opposed spins and no net moment, has a gap that is 0.09 eV wider."]}, "run_times": {"this_property": ["HSE06 single point with band energies (8 atoms, 75 k-points, bands at 5 k-points, spin-polarised): 21 s on 16 vCPUs (AMD EPYC).", "r²SCAN+U single point with independent-particle optics, 2 runs (8 atoms, 384 k-points, spin-polarised): 23 s (1 k-point for the optics, 22 empty bands) and 1.7 min (36 empty bands, k·p interpolation between the k-points) on 16 vCPUs (AMD EPYC).", "Together these used 38 vCPU-minutes."]}}